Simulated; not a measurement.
{"formula": "CuCoGeS4", "space_group": "Imma", "property": "relaxed structure and formation energy", "method": {"name": "r²SCAN", "program": "dft", "known_error": "On compounds other than oxides and halides in our tests, it missed measured formation enthalpies by 0.06 eV per atom and volumes by 1.6% on average. Its competing phases and elements may have used one too. Put on one zero, their energies agreed within 0.13 meV per atom in nine of ten, but about one magnetic run in fifty ended in another state."}, "notes": ["A learned potential took the relaxation's first steps, and DFT finished it. No distortion of lower symmetry was looked for, except any that an order of spins or orbitals brings, so the crystal may be unstable against one.", "The hull is built from a list of measured and predicted phases of these elements, in the same method. Most of those were relaxed by a learned potential and then loosely by DFT, which in a few left the potential's cell as it was.", "In our tests the cohesive energies of 22 transition metals missed by 0.4 eV per atom on average, and a compound carries its elements' errors in proportion.", "A label such as S1 counts that element's sites, in the structure's order.", "Our list of phases has no other structure of this formula, so none was compared.", "r²SCAN puts Cu's and Ag's filled d levels too high, so such a compound's gap is typically 0.6 to 1.1 eV too narrow, and can close."], "caution": "Some of these results are doubtful; see the notes after them.", "structure": {"cell": {"a": 6.868, "b": 6.904, "c": 9.647}, "sites": [["Cu", "4e", 0, 0.25, 0.6311], ["Co", "4c", 0.25, 0.25, 0.25], ["Ge", "4a", 0, 0, 0], ["S", "8h", 0, 0.0291, 0.2451], ["S", "8i", 0.2424, 0.25, 0.0147]], "relaxed_in": "r²SCAN", "before_relaxation": {"source": "a calculated one from the Alexandria database", "space_group": "Imma", "cell": {"a": 6.924, "b": 6.939, "c": 9.726}, "sites": [["Cu", "4e", 0, 0.25, 0.6306], ["Co", "4c", 0.25, 0.25, 0.25], ["Ge", "4a", 0, 0, 0], ["S", "8h", 0, 0.0314, 0.2456], ["S", "8i", 0.2432, 0.25, 0.0164]]}}, "values": {"formation_energy_eV_per_atom": -0.471, "energy_above_hull_meV_per_atom": 0, "cohesive_energy_eV_per_atom": 3.95, "band_gap_eV": 0.5, "gap_is_direct": true, "least_direct_gap_eV": 0.5, "density_g_per_cm3": 4.7, "volume_Å3_per_atom": 16.34, "magnetic_order": "none", "dimensions_of_bonding": 3, "is_polar": false, "nearest_neighbours_Å": {"Cu–S": 2.26, "Co–S": 2.27, "Ge–S": 2.37}, "neighbours": {"Cu": "4 S (2 at 2.26 and 2 at 2.27 Å) [CuS₄ tetrahedron, angles 103 to 116°]", "Co": "6 S (2 at 2.27 and 4 at 2.30 Å) [CoS₆ octahedron, angles 83 to 97°]", "Ge": "6 S (2 at 2.37 and 4 at 2.40 Å) [GeS₆ octahedron, angles 83 to 97°]", "S1": "1 Cu at 2.27 Å, 2 Co at 2.30 Å and 1 Ge at 2.37 Å", "S2": "1 Cu at 2.26 Å, 1 Co at 2.27 Å and 2 Ge at 2.40 Å"}, "shortest_distances_of_other_pairs_Å": {"Co–Ge": 3.43, "Co–Co": 3.43, "Ge–Ge": 3.45, "Cu–Ge": 3.96}, "lowest_mixture_of_other_formulas": [{"formula": "Cu2CoGeS4", "space_group": "I-42m", "share_of_atoms": 0.381, "formation_energy_eV_per_atom": -0.457, "structure_is_from": "the Materials Project"}, {"formula": "CuCo2S4", "space_group": "Fd-3m", "share_of_atoms": 0.333, "formation_energy_eV_per_atom": -0.516, "structure_is_from": "the Materials Project"}, {"formula": "GeS2", "space_group": "P2_1/c", "share_of_atoms": 0.286, "formation_energy_eV_per_atom": -0.402, "structure_is_from": "the Materials Project"}], "energy_above_that_mixture_meV_per_atom": -10}, "notes_on_the_results": {"notes": ["With a gap as narrow as this crystal's, r²SCAN can put the wrong valley lowest, as it does in Ge.", "Through its 4 S, Cu shares corners with 6 Co and 6 Ge. Through its 6 S, Co shares edges with 2 Co and 4 Ge, and corners with 6 Cu. Through its 6 S, Ge shares edges with 4 Co and 2 Ge, and corners with 6 Cu.", "The formation energy is relative to fcc Cu, ferromagnetic fcc Co (lower in r²SCAN than its usual form), diamond Ge and orthorhombic S₈.", "The relaxed crystal is itself among the listed phases, one from Alexandria.", "No lower state came from starting with parallel or opposed spins.", "The band gap is direct, at Γ."]}, "run_times": {"relaxation_and_ground_state": ["The learned potential PET-OMat, first guess at the structure, which DFT may not use (14 atoms): 9 s on 4 vCPUs (AMD EPYC).", "r²SCAN single point, 7 runs (14 atoms): from 9 s (4×4×4 k-mesh, light settings) to 36 s (5×5×5 k-mesh, spin-polarised, light settings) on 4 vCPUs (AMD EPYC), summing to 2.6 min.", "r²SCAN single point, 4 runs (spin-polarised, light settings): from 12 s (14 atoms, 5×5×5 k-mesh) to 37 s (28 atoms, 64 k-points) on 16 vCPUs (AMD EPYC), summing to 1.7 min.", "r²SCAN relaxation (14 atoms, 72 k-points, 6 steps): 11 s on 16 vCPUs (AMD EPYC).", "r²SCAN single point with band energies (14 atoms, 5×5×5 k-mesh, bands at 95 k-points): 10 s on 16 vCPUs (AMD EPYC).", "r²SCAN single point with band energies (14 atoms, 5×5×5 k-mesh, bands at 11 k-points): 21 s on 4 vCPUs (AMD EPYC).", "Together these used 46 vCPU-minutes."]}}